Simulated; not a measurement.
{"formula": "Ba4SbAsI2", "space_group": "P2/m", "property": "Mössbauer parameters", "of": {"nucleus": "121Sb"}, "method": {"name": "r²SCAN+rVV10", "program": "dft", "known_error": "In our tests its isomer shifts missed 16 measured ones by 0.5 mm/s on average, and its quadrupole couplings missed 83 measured ones of various elements, three of them Sb's, by 10% in the median."}, "notes": ["The parameters are for atoms at rest. Velocities are for the γ ray of 37.13 keV. The coupling is eQVzz, for the ground level's tabulated quadrupole moment Q of −543 mb (Stone, IAEA, INDC(NDS)-0833, 2021).", "The isomer shift is against InSb, from the density at the nucleus by a straight line that is fitted to the measured shifts of 16 sites. In our tests that line put InSb itself at +0.47 mm/s, and not at zero. How well it ranks similar crystals hasn't been tested.", "Spin–orbit coupling is left out, which can move the gradients at and beside Sb and I. In our tests it moved some heavy elements' by next to nothing, and Bi's in Bi₂Se₃ by over half.", "The remaining notes are on the crystal's structure and ground state.", "Without spin–orbit coupling, a narrow gap in r²SCAN+rVV10 of a compound of Sb, Te, Hg or Tl can be too wide as well as too narrow."], "structure": {"cell": {"a": 8.549, "b": 4.927, "c": 8.697, "beta": 109.12}, "sites": [["Ba", "2m", 0.2721, 0, 0.7904], ["Ba", "2n", 0.2478, 0.5, 0.2139], ["Sb", "1a", 0, 0, 0], ["As", "1e", 0.5, 0.5, 0], ["I", "1f", 0, 0.5, 0.5], ["I", "1g", 0.5, 0, 0.5]], "relaxed_in": "r²SCAN+rVV10", "starting_structure": "a calculated one from the Alexandria database"}, "values": {"sites": {"Sb": {"isomer_shift_mm_per_s": 1.17, "quadrupole_coupling_mm_per_s": -2.08, "Vzz_1e21_V_per_m2": 4.75, "asymmetry": 0.34, "Vzz_axis": "at 57° to its shortest bond (to Ba)"}}}, "ground_state": {"method": "r²SCAN+rVV10", "program": "dft", "energy_above_hull_meV_per_atom": 8, "magnetic_order": "none"}, "notes_on_the_results": {"notes": ["By Löwdin's projections, Sb's valence shell holds 1.51 s and 4.05 p electrons, of which the p orbital along the axis of Vzz holds 1.36 electrons, and the two across it 1.34 each on average. These counts move charge from anions to cations, so they compare only between sites with like neighbours, and to about 0.03 electron. In our tests an imbalance of under 0.2 electron followed the gradient poorly. In a few test crystals an s electron was worth about −19 mm/s of shift, and a p electron +1."]}, "run_times": {"this_property": ["r²SCAN+rVV10 single point with electric field gradients (8 atoms, 120 k-points): 36 s on 4 vCPUs (Intel Xeon).", "r²SCAN+rVV10 single point (8 atoms, 120 k-points): 58 s on 4 vCPUs (Intel Xeon).", "Together these used 6.3 vCPU-minutes."]}}